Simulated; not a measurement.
{"formula": "CaFe4O6", "space_group": "Cmcm", "property": "band gap and magnetic moments under pressure", "method": {"name": "r²SCAN+U (U = 2.5 eV on Fe), from cells of slightly less and more volume with the shape and atoms relaxed, at 0 K", "program": "dft", "known_error": "In our tests of r²SCAN on nine mostly stiff crystals without moments, the gap's dE/d ln V was on average 1.0 eV from the measured one and its dE/dP 7 meV per GPa, though a soft crystal's error per GPa can be many times that, and those tests say nothing of a magnet's slopes."}, "notes": ["The remaining notes are on the crystal's structure and ground state.", "In our tests on oxides, the gap in r²SCAN with a U missed measured ones by 0.5 eV on average, and was about as often too wide as too narrow.", "r²SCAN+U can choose the wrong magnetic order, or give one to a crystal that really has none."], "caution": "Some of these results are doubtful; see the notes after them.", "values": {"gap_slope_with_pressure_meV_per_GPa": 0.3, "gap_slope_with_log_volume_eV": -0.05, "least_direct_gap_slope_with_log_volume_eV": 0.14, "log_moment_slope_with_log_volume": 0.08, "hydrostatic_bulk_modulus_GPa": 168}, "structure": {"cell": {"a": 3.057, "b": 10.132, "c": 15.07}, "sites": [["Ca", "4c", 0, 0.163, 0.25], ["Fe", "8f", 0, 0.0905, 0.633], ["Fe", "8f", 0, 0.3609, 0.5439], ["O", "4a", 0, 0, 0], ["O", "4c", 0, 0.8326, 0.25], ["O", "8f", 0, 0.2888, 0.085], ["O", "8f", 0, 0.4591, 0.657]], "relaxed_in": "r²SCAN+U (U = 2.5 eV on Fe)", "starting_structure": "a measured one from the Crystallography Open Database"}, "ground_state": {"method": "r²SCAN+U", "program": "dft", "energy_above_hull_meV_per_atom": 22, "band_gap_eV": 1.0, "magnetic_order": "antiferromagnetic"}, "notes_on_the_results": {"notes": ["With 2% less and more volume (steps of 0.02 in ln V), and the shape and atoms relaxed, in the same magnetic order, the pressure changes by +3.52 and −3.21 GPa, which is a bulk modulus of 168 GPa. Each 1% of volume changes a by 0.29%, b by 0.39% and c by 0.33%.", "The r²SCAN+U gap changes by +1 meV when squeezed and by −1 meV when stretched, so dE/d ln V is −0.05 eV and dE/dP is 0.3 meV per GPa.", "The least direct gap changes by −1 meV when squeezed and by +4 meV when stretched, so its dE/d ln V is 0.14 eV and its dE/dP is −0.8 meV per GPa. The two sides differ, so that slope is rough.", "The integral of the spin density's size, which is 1.49 μB per atom, changes by −0.17% when squeezed and by +0.17% when stretched, so d ln m/d ln V is 0.08.", "A slope of under 1 eV in the volume is within the method's error, so even its sign is unsure.", "The remaining notes are on the crystal's structure and ground state.", "The lowest calculated mixture of competing phases rests on the fitted energy of Fe, with which that metal's compounds are usually off by 0.1 eV for each of its atoms, and seldom by over 0.3. Alloys and other metal-rich compounds of Fe are left out in r²SCAN+U, and one of them might lower the mixture.", "In its magnetic order, a distortion shifts atoms by up to 0.02 Å, which is averaged out in the structure that is given."]}, "run_times": {"this_property": ["r²SCAN+U relaxation in a fixed cell, 7 runs (44 atoms, 84 k-points, spin-polarised): from 44 s (1 step) to 2.8 min (5 steps) on 16 vCPUs (AMD EPYC), summing to 13 min.", "r²SCAN+U single point with band energies, 3 runs (44 atoms, 84 k-points, bands at 56 k-points, spin-polarised): 78 to 98 s each on 16 vCPUs (AMD EPYC), summing to 4.3 min.", "Together these used 4.6 vCPU-hours."]}}